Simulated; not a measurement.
{"formula": "ScGaF6", "space_group": "Fm-3m", "property": "lattice thermal conductivity", "of": {"temperature_K": 300}, "method": {"name": "harmonic phonons by finite displacements in r²SCAN", "program": "Our DFT code for the forces and phonopy 4.13 for the interpolation, with our own scripts for the force constants and sums", "known_error": "In our tests of r²SCAN, 11 of 136 crystals with a measured structure had an imaginary mode, and in 7 crystals whose lowest mode was at 20i to 73i cm⁻¹, VASP's lay within 9 cm⁻¹ of it."}, "notes": ["The remaining notes are on the crystal's structure and ground state.", "The gap of a halide in r²SCAN is typically 25 to 35% too narrow, by our tests."], "caution": "Some of these results are doubtful; see the notes after them.", "values": {"conductivity_W_per_m_K": null}, "structure": {"cell": {"a": 7.789}, "sites": [["Sc", "4a", 0, 0, 0], ["Ga", "4b", 0.5, 0.5, 0.5], ["F", "24e", 0.2582, 0, 0]], "relaxed_in": "r²SCAN", "starting_structure": "a calculated one from the Alexandria database"}, "ground_state": {"method": "r²SCAN", "program": "our DFT code", "energy_above_hull_meV_per_atom": 6, "magnetic_order": "none"}, "notes_on_the_results": {"notes": ["No conductivity was calculated, since the Boltzmann equation needs every phonon to be real.", "There are imaginary modes at 3 of the 8 wavevectors that were calculated. The lowest calculated mode is 42i cm⁻¹ at Γ. It has 100% of its kinetic energy on F. F moves furthest. So the crystal would distort at 0 K, unless zero-point motion prevents it. Heat can make such a structure stable, which harmonic phonons can't show.", "The remaining notes are on the crystal's structure and ground state.", "The crystal lies 6 meV per atom above another structure of this formula, one from our own calculations in space group R-3."]}, "run_times": {"this_property": ["Our DFT code, r²SCAN single point, 32 runs: from 5 s (8 atoms, 4×4×4 k-mesh) to 37 s (32 atoms, 16 k-points) on 4 vCPUs (AMD EPYC), summing to 12 min.", "Our DFT code, r²SCAN DFPT permittivity and Born charges with their ground state (8 atoms, 4×4×4 k-mesh, further k-points of its own for the field's response): 8 s on 4 vCPUs (AMD EPYC).", "phonopy, phonon spectrum and thermal properties from given force constants (8 atoms): 2 s on 4 vCPUs (AMD EPYC).", "phonopy, phonon density of states from given force constants (8 atoms): 2 s on 4 vCPUs (AMD EPYC).", "Together these used 49 vCPU-minutes."]}}